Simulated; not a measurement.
{"formula": "FeNi2Pd8", "space_group": "C2/m", "property": "relaxed structure and formation energy", "method": {"name": "r²SCAN", "program": "dft", "known_error": "On magnetic metals in our tests, it missed measured formation enthalpies by 0.08 eV per atom and volumes by 2% on average. Its competing phases and elements may have used any of our builds. Put on one zero, their energies agreed within 0.13 meV per atom in nine of ten, but about one magnetic run in fifty ended in another state."}, "notes": ["A learned potential took the relaxation's first steps, and DFT finished it. No distortion of lower symmetry was looked for, except any that an order of spins or orbitals brings, so the crystal may be unstable against one.", "The hull is built from a list of measured and predicted phases of these elements, in the same method. Most of those were relaxed by a learned potential and then loosely by DFT, which in a few left the potential's cell as it was.", "In our tests the cohesive energies of 22 transition metals missed by 0.4 eV per atom on average, and a compound carries its elements' errors in proportion.", "The states at the Fermi level are averaged over about 0.1 eV.", "A label such as Pd1 counts that element's sites, in the structure's order.", "The formation energy is relative to ferromagnetic bcc Fe, ferromagnetic fcc Ni and fcc Pd (ferromagnetic in r²SCAN, unlike the real metal; the moments lower that metal by about 10 meV per Pd atom).", "Our list of phases has no other structure of this formula, so none was compared.", "r²SCAN puts the magnetic metals Cr, Fe and Co too low in energy beside many of their compounds, so one that has been made can seem unstable, most of all where that element is among its competing phases. In our tests, the formation energies of CoSb, Co₂P, Zr₂Co, HfCo₂, FeGe, FeSi and Cr₃Si lay about 0.1 to 0.2 eV per atom above measured ones, but those of Pt's alloys with Cr or Fe (CrPt₃, FePt, FePt₃ and Fe₃Pt) lay about as far below.", "r²SCAN can give a metal moments that are too large, or that the real one lacks, and can choose the wrong order."], "structure": {"cell": {"a": 13.649, "b": 3.893, "c": 6.075, "beta": 106.06}, "sites": [["Fe", "2a", 0, 0, 0], ["Ni", "4i", 0.2756, 0, 0.3626], ["Pd", "4i", 0.098, 0, 0.4547], ["Pd", "4i", 0.1804, 0, 0.917], ["Pd", "4i", 0.3598, 0, 0.8075], ["Pd", "4i", 0.4538, 0, 0.2689]], "relaxed_in": "r²SCAN", "before_relaxation": {"source": "a calculated one from the Alexandria database", "space_group": "C2/m", "cell": {"a": 13.833, "b": 3.914, "c": 6.124, "beta": 106.05}, "sites": [["Fe", "2a", 0, 0, 0], ["Ni", "4i", 0.2742, 0, 0.3678], ["Pd", "4i", 0.0966, 0, 0.4539], ["Pd", "4i", 0.1812, 0, 0.9154], ["Pd", "4i", 0.3606, 0, 0.8092], ["Pd", "4i", 0.4542, 0, 0.2678]]}}, "values": {"formation_energy_eV_per_atom": -0.055, "energy_above_hull_meV_per_atom": 33, "cohesive_energy_eV_per_atom": 4.31, "band_gap_eV": 0.0, "states_at_fermi_level_per_eV_per_atom": 0.75, "unenhanced_sommerfeld_coefficient_mJ_per_K2_per_mol_of_atoms": 1.76, "density_g_per_cm3": 10.97, "volume_Å3_per_atom": 14.1, "magnetic_order": "ferromagnetic", "kind_of_order_is_decided_in_this_method": true, "net_moment_μB_per_formula_unit": 7.92, "dimensions_of_bonding": 3, "is_polar": false, "nearest_neighbours_Å": {"Ni–Pd": 2.63, "Fe–Pd": 2.65}, "neighbours": {"Fe": "12 Pd (2 at 2.65, 6 at 2.72 and 4 at 2.75 Å) [cuboctahedron]", "Ni": "10 Pd at 2.63 to 2.76 Å and 2 Ni at 2.78 Å [cuboctahedron]", "Pd1": "3 Ni at 2.63 Å, 8 Pd at 2.68 to 2.88 Å and 1 Fe at 2.72 Å [cuboctahedron]", "Pd2": "1 Fe at 2.65 Å, 3 Ni (1 at 2.66 and 2 at 2.76 Å) and 8 Pd (2 at 2.70, 3 at 2.71 and 3 at 2.72 Å) [cuboctahedron]", "Pd3": "3 Ni (1 at 2.63 and 2 at 2.69 Å), 7 Pd at 2.68 to 2.74 Å and 2 Fe at 2.75 Å [cuboctahedron]", "Pd4": "1 Ni at 2.65 Å, 9 Pd at 2.70 to 2.79 Å and 2 Fe at 2.72 Å [cuboctahedron]"}, "shortest_distances_of_other_pairs_Å": {"Fe–Ni": 3.8, "Fe–Fe": 3.89}, "lowest_mixture_of_other_formulas": [{"formula": "FeNi2Pd6", "space_group": "Fmmm", "share_of_atoms": 0.614, "formation_energy_eV_per_atom": -0.102, "structure_is_from": "OQMD"}, {"formula": "FePd8", "space_group": "I4/mmm", "share_of_atoms": 0.204, "formation_energy_eV_per_atom": -0.104, "structure_is_from": "OQMD"}, {"formula": "NiPd3", "space_group": "P4/mmm", "share_of_atoms": 0.182, "formation_energy_eV_per_atom": -0.023, "structure_is_by_analogy": true}], "energy_above_that_mixture_meV_per_atom": 33}, "run_times": {"relaxation_and_ground_state": ["The learned potential PET-OMat, first guess at the structure, which DFT may not use (11 atoms): 9 s on 4 vCPUs (Intel Xeon).", "r²SCAN single point, 2 runs (11 atoms): 19 s (336 k-points, light settings) and 26 s (72 k-points, spin-polarised) on 4 vCPUs (AMD EPYC).", "r²SCAN single point, 14 runs (spin-polarised): from 15 s (11 atoms, 336 k-points, light settings) to 1.8 min (44 atoms, 90 k-points, light settings) on 16 vCPUs (AMD EPYC), summing to 10 min.", "r²SCAN relaxation, 4 runs (spin-polarised): from 34 s (22 atoms, 120 k-points, 4 steps) to 71 s (11 atoms, 600 k-points, 4 steps) on 16 vCPUs, summing to 3.5 min.", "r²SCAN single point with band energies (11 atoms, 600 k-points, bands at 404 k-points, spin-polarised): 43 s on 16 vCPUs (AMD EPYC).", "Together these used 3.9 vCPU-hours."]}}